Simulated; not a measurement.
{"formula": "ZrGaSn", "space_group": "Cmcm", "property": "plasma frequency and Fermi velocity", "method": {"name": "r²SCAN", "program": "The DFT code and BoltzTraP2 26.3.1", "known_error": "In our tests on 28 metals, its plasma frequencies missed the measured ones by 13% in the median and were mostly too high, most of all in the magnets Fe and FeSn, at 1.7 and 2.6 times the measured."}, "notes": ["BoltzTraP2 interpolated the bands from 290 irreducible k-points. The sums over the Fermi surface are at 300 K, without spin–orbit coupling. The plasma frequency is Drude's, unscreened. All electrons are taken to have one mean free path λ, which isn't calculated. Correlations that make electrons heavier are left out."], "structure": {"cell": {"a": 4.113, "b": 14.953, "c": 4.026}, "sites": [["Zr", "4c", 0, 0.0932, 0.25], ["Ga", "4c", 0, 0.4464, 0.25], ["Sn", "4c", 0, 0.7521, 0.25]], "relaxed_in": "r²SCAN", "starting_structure": "a calculated one from the Alexandria database"}, "values": {"plasma_frequency_eV": 4.63, "rms_fermi_velocity_1e5_m_per_s": 6.05, "resistivity_times_mean_free_path_1e-16_ohm_m2": 14.9, "lowest_plasma_frequency_eV": 3.89, "highest_plasma_frequency_eV": 5.32, "resistivity_times_mean_free_path_along_best_axis_1e-16_ohm_m2": 11.3, "resistivity_times_mean_free_path_along_worst_axis_1e-16_ohm_m2": 19.9}, "ground_state": {"method": "r²SCAN", "program": "dft", "energy_above_hull_meV_per_atom": 57, "magnetic_order": "none"}, "notes_on_the_results": {"notes": ["The plasma frequency is 5.32 eV along c, 4.57 along a and 3.89 along b, with a root mean square of 4.63. On their own k-mesh, these sums have 0.46 states per eV and atom at the Fermi level.", "The resistivity times λ is 11.3 × 10⁻¹⁶ Ω m² along c, 16.2 along a and 19.9 along b, with a harmonic mean of 14.9."]}, "run_times": {"this_property": ["r²SCAN single point with band energies (6 atoms, 384 k-points, bands at 116 k-points): 12 s on 4 vCPUs (AMD EPYC).", "r²SCAN single point with band energies, 2 runs (6 atoms, 384 k-points): 7 s (bands at 320 k-points) and 8 s (bands at 290 k-points) on 16 vCPUs (AMD EPYC).", "BoltzTraP2, band interpolation and Boltzmann transport, 2 runs (6 atoms, 4 bands): 6 s (116 irreducible k-points) and 6 s (290 irreducible k-points) on 4 vCPUs (Intel Xeon).", "Together these used 5.6 vCPU-minutes."]}}